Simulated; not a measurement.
{"formula": "Cs2RhCl2F4", "space_group": "I4/mmm", "property": "magnetic ground state among collinear orders", "method": {"name": "r²SCAN", "program": "dft", "known_error": "On insulators without a U in our tests, it told rightly whether a magnet has a net moment or is an antiferromagnet in 124 of 135, missed measured ordered moments by 0.4 μB on average, and gave an order to 9 of 22 that really have none. Its competing phases and elements may have used any of our builds. Put on one zero, their energies agreed within 0.13 meV per atom in nine of ten, but about one magnetic run in fifty ended in another state."}, "notes": ["The moments are spins alone, and a site's is that within a sphere whose radius is about 0.4 of its atom's shortest bond. That holds only a third to three quarters of a 4d or 5d ion's spin."], "caution": "Some of these results are doubtful; see the notes after them.", "structure": {"cell": {"a": 7.018, "c": 8.477}, "sites": [["Cs", "4d", 0, 0.5, 0.25], ["Rh", "2a", 0, 0, 0], ["Cl", "4e", 0, 0, 0.276], ["F", "8h", 0.1927, 0.1927, 0]], "relaxed_in": "r²SCAN", "starting_structure": "a calculated one from the Alexandria database"}, "values": {"magnetic_order": "ferromagnetic", "kind_of_order_is_decided_in_this_method": false, "net_moment_μB_per_formula_unit": 1.0, "magnetisation_T": 0.056, "site_moments_μB": {"Rh": 0.6, "F": 0.06}, "list_of_orders": [{"order": "spins opposed in all of the Rh–Rh pairs at 6.53 Å and none at 7.02 Å", "energy_meV_per_magnetic_atom": -0.1}, {"order": "spins opposed in half of the Rh–Rh pairs at 6.53 Å and half at 7.02 Å", "energy_meV_per_magnetic_atom": -0.1}, {"order": "spins opposed in half of the Rh–Rh pairs at 6.53 Å and all at 7.02 Å", "energy_meV_per_magnetic_atom": 0.0}, {"order": "parallel spins", "energy_meV_per_magnetic_atom": 0}]}, "ground_state": {"method": "r²SCAN", "program": "dft", "energy_above_hull_meV_per_atom": 7}, "notes_on_the_results": {"notes": ["By their coarse meshes of k-points, the list's energies can be several meV off.", "The lowest orders that were compared lie within 1 meV per magnetic atom of each other, so in this method the crystal would order only below about 10 K, if at all, unless other pairs of spins couple more strongly.", "The magnetic order is undecided, since the lowest states are too close to rank with confidence. One of them has opposed spins and no net moment, and the values are for another.", "No state is clearly lower than this one, of those found from five collinear starts. The list's distances and energies, per Rh, are from rougher runs with fewer k-points, on the structure relaxed from parallel spins. With the full k-points, and relaxed only where that promised a gain, the best other state lies 0.1 meV per Rh lower. That is so slight that parallel spins are shown by convention. The gap depends on the order: in r²SCAN and on the same k-points, another state, with opposed spins and no net moment, has a gap that is 0.09 eV wider. The list leaves out the state without moments, which lies at +367.", "Without a U, the gap in r²SCAN of a compound with moments on an open d shell can be several times too narrow.", "The ground state leaves out spin–orbit coupling, which is strong on Rh, and can change or remove the moments, and with them the order and any gap."]}}